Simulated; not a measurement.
{"formula": "Sr3ZnPtO6", "space_group": "R-3c", "property": "point defect", "of": {"defect": "Pt vacancy"}, "method": {"name": "HSE06 supercell at one k-point, with the atoms held where r²SCAN left them after a search in PBEsol, and corrected for its size", "program": "VASP 6.6.1, with our DFT code for the band gap and the permittivities, and pydefect 0.10.1 for the correction", "known_error": "This sort of defect wasn't checked systematically, but donors' levels deeper than 0.1 eV were 0.3 eV from measured ones on average, and anion vacancies' 0.5 eV; it binds localised holes less deeply than our study in r²SCAN, by up to 2 eV in the widest gaps."}, "notes": ["Charges from +2 to −4 were calculated, in a supercell of 66 atoms whose images lie 9.6 Å apart. There, at one mean-value k-point, away from Γ, VASP relaxed 31 defect structures with PBEsol, and then, with r²SCAN, the best at each charge that the defect held. A relaxation stops, often at its first step in the second functional, once it is predicted to gain under 4 meV more in the first or 8 meV in the second, and that gain is counted. One that runs out of steps may have up to 50 meV left. The size correction (after Kumagai and Oba) uses a static permittivity of 12.9 to 13.5 by axis.", "At a charge of −2 or above, the vacancy's holes can bond the anions around it in many ways. So further starting structures brought those anions together, or moved one towards the empty site. The most promising new structures, if any, were also relaxed in r²SCAN, and count where it finds them clearly lower. A still lower one isn't ruled out.", "Only the nearest neighbours are listed, so longer bonds may be left out.", "The remaining notes are on the crystal's structure and ground state.", "In our tests on compounds of Rh, Ir, Pd, Pt or Au with oxygen or a halogen, the gap in r²SCAN was typically 30 to 50% narrower than HSE06's, which may itself be too wide."], "caution": "Some of these results are doubtful; see the notes after them.", "structure": {"cell": {"a": 9.602, "c": 11.245}, "sites": [["Sr", "18e", 0.3644, 0, 0.25], ["Zn", "6a", 0, 0, 0.25], ["Pt", "6b", 0, 0, 0], ["O", "36f", 0.0202, 0.1727, 0.3861]], "relaxed_in": "r²SCAN", "starting_structure": "a measured one from the Crystallography Open Database"}, "values": {"host_band_gap_eV": 4.39, "stable_charges": null, "transition_levels": [{"charges": "+2/0", "above_valence_band_eV": null, "below_conduction_band_eV": null}, {"charges": "0/-2", "above_valence_band_eV": null, "below_conduction_band_eV": null}, {"charges": "-2/-3", "above_valence_band_eV": null, "below_conduction_band_eV": null}, {"charges": "-3/-4", "above_valence_band_eV": 1.43, "below_conduction_band_eV": 2.96}]}, "ground_state": {"method": "r²SCAN", "program": "our DFT code", "energy_above_hull_meV_per_atom": 0, "magnetic_order": "none"}, "notes_on_the_results": {"notes": ["VASP then ran HSE06 on six of the defect's structures and on the perfect cell, with the atoms held. Those are the states that were stable in r²SCAN or might become so, and the hybrid hasn't tested any other charge. The valence-band top is the perfect cell's highest level, moved by r²SCAN's step from its k-point to the true top, and the gap of 4.4 eV is HSE06's by our DFT code. These values leave out spin–orbit coupling, which narrows the ground state's gap by 0.07 eV.", "A hybrid can put a charge's structures and spins in another order than r²SCAN does, and tends to favour bonds between anions. So any other one that r²SCAN had relaxed was to be repeated too, if by r²SCAN's differences of energy it would come within 0.2 eV of being stable in HSE06, within 0.5 eV at a charge that HSE06 hadn't yet run, or within 0.8 eV where it has more such bonds than r²SCAN's choice. One such state at a charge of +1 was left out, since r²SCAN holds its carriers only loosely. It may be stable all the same. No other came so near.", "The level (+2/0) isn't settled: at a charge of +1, its electron might trap itself in so polar a crystal, and no distortion that would trap it was calculated. Whatever that state's energy, the charges +2 and 0 cross 0.14 eV above the valence-band top and 4.25 eV below the conduction-band bottom. The charge of 0 may not be stable at all, since the state at a charge of +1 may lie lower. (−3/−4) lies 1.43 eV above the valence-band top and 2.96 eV below the conduction-band bottom.", "At a charge of −4, one Zn atom nearby moves 1.2 Å towards the site, and then has 3 O at 1.87 Å, while one other Zn atom moves 1.2 Å towards the site. At a charge of −3, with one unpaired electron and 49% of the atoms' spin on one Pt, one Zn atom nearby moves 1.3 Å towards the site, and then has 3 O at 1.86 Å, while one other Zn atom moves 1.2 Å towards the site. At a charge of −2, one O atom nearby moves 1.8 Å, and then has 1 O at 1.51 Å. At a charge of 0, one O atom nearby moves 1.8 Å, into the empty site, and then has 2 O at 1.49 Å. At a charge of +2, one O atom nearby moves 2.3 Å, into the empty site, and then has 2 O at 1.49 Å, and 5 atoms have between them formed 3 O–O bonds of 1.48 to 1.55 Å.", "At a charge of +2, HSE06 leaves a force of 1.8 eV/Å, net of any in the perfect cell, on an atom, so that state might gain up to some tenths of an eV by relaxing. With self-interaction taken out, the study in r²SCAN traps a hole 1.70 eV from the valence-band top, at a charge of −3. Methods can differ by half an eV or more on such a carrier, even on one structure.", "The study in r²SCAN has these doubts, which the hybrid hasn't tested. With the Fermi level at the conduction-band bottom, Zn on Pt's site and a distant vacancy of Zn together cost 0.9 eV less, so there this vacancy may turn into such a pair.", "The charge −3 is stable by only 0.10 eV, which is within this method's error, so it may not be stable at all. In such a compound of Pt, HSE06's gap may be too wide as well as too narrow, and the levels' depths err with it.", "Separate calculations, on this crystal or similar ones, suggest that, at a charge of 0, −1 or −2, the vacancy may have a lower structure than this search found. So the values that this is estimated to change most aren't given, and others may be off by some tenths of an eV. The other values and notes are for the structures that were found, which may persist behind a barrier that wasn't calculated."]}, "run_times": {"this_property": ["Our DFT code, r²SCAN single point (22 atoms, 32 k-points): 11 s on 4 vCPUs (Intel Xeon).", "Our DFT code, HSE06 single point with band energies (22 atoms, 3×3×3 k-mesh, bands at 2 k-points): 35 s on 16 vCPUs (AMD EPYC).", "Our DFT code, r²SCAN single point with band energies (22 atoms, 80 k-points, bands at 4 k-points): 19 s on 4 vCPUs (Intel Xeon).", "Our DFT code, r²SCAN DFPT Γ-point phonons, permittivity and Born charges with their ground state (22 atoms, 32 k-points, further k-points of its own for the field's response): 57 s on 16 vCPUs (Intel Xeon).", "pydefect, finite-size charge corrections, 38 runs: 1 to 3 s each on 4 vCPUs, summing to 80 s.", "Its runs, timed or not, include those on the perfect crystal, and the semilocal search for the defect's structures."]}}